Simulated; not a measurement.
{"step": "CN* → C* + N*", "covered_by": "N*, 6 in the cell, or 6.0 a nm²", "face": "Rh(111)", "about": "Part of a network of reactions for the thermal atomic layer deposition of Rh on itself. The slab was cut from the crystal at rev-vdW-DF2's lattice (a = 3.811 Å), and is 6.6 Å thick, with its lowest 50% of atoms held. In rev-vdW-DF2's tests of this slab with Cl, CO and an adatom, a finer k-mesh than the energies' moved an energy of adsorption by up to 0.01 eV (0.6%), a wider cell (where the site was the same) by 0.04 eV (2.1%), and more held layers by 0.06 eV (3.0%), where the percentages are of those energies' mean size. The clean slab has no moment in rev-vdW-DF2, but r²SCAN+rVV10 has a magnetic state that is 3 meV an atom lower, which isn't used.", "method": "Plane-wave PAW DFT in our DFT code. rev-vdW-DF2 made the structures and vibrations, from starts that learned potentials proposed, and r²SCAN+rVV10, optB88-vdW and RPBE are single points on those structures. optB88-vdW is close kin to rev-vdW-DF2, so their agreement shows little. RPBE has no dispersion, so it binds large fragments too weakly, to the slab and to each other. A star marks what is adsorbed. Energies are electronic, with no zero-point energy unless they say so. PET-MAD ran with D3 dispersion. The slab is Rh64, with its lowest 32 atoms held, in a cell of 1.01 nm² by 22.5 Å, with a dipole correction. Its k-mesh is 2×2 shifted for structures and 3×3 shifted for energies, which are extrapolated from a Gaussian smearing of 0.2 eV. Each energy had a search for lower electronic states. rev-vdW-DF2's also tested for a magnet, and the other methods have spin only where it found one. In a bond or a structure the slab's atoms are marked (s) and the layer's (l), and z is from the slab's highest atom under the layer alone. Atoms count as bonded within 1.22 times the sum of their covalent radii plus 0.1 Å, and hollows of different stacking aren't told apart. Wavenumbers are with the slab held still, so by the reduced mass the stretch of a bond to one of its atoms is too low, by up to about half where that atom is much the lighter. The layer is held still too, so the stretch of a heavy atom's bond to one of its light atoms can be several times too low. The layer's copies are spectators, and whatever the equation names is added to them. Every structure has that same count, which stay whole on the slab but are arranged anew, and its energy is taken against the layer alone, as its own search arranged it, which needn't be the lowest way. What is added can squeeze the spectators into the rest of a small cell, which can cost more than on a wide face at this coverage. Only a metal atom that is added, bare or in a complex, may bond to spectators, and not if one of its ligands is their like. Any other bond to one counts as another species, and so as another step. Whether such a layer would form, or last at a process's temperature, isn't tested here. Each reactant and product is at its lowest found, in a cell of its own with the whole layer.", "the_layer_alone_in_rev-vdW-DF2": {"copies_by_their_bonds": {"N to 3 Rh": 6}}, "search": "The learned potential PET-MAD began 18 scans and 40 guesses with the bonds half made, tried tops in 112 further arrangements of the spectators, and refined the lowest. DFT tried 3 of its lowest paths, and a lower one may exist. Moves between sites, of the spectators too, are taken to be faster than the step.", "known_errors": ["Against 15 barriers of small molecules on Ru, Rh, Ir and NiAl, derived from measurements (three are those of functionals that match molecular beams, one of them RPBE), the mean absolute error was 0.41 eV (46% of the mean size) in rev-vdW-DF2, 0.50 (55%) in r²SCAN+rVV10, 0.35 (39%) in optB88-vdW and 0.16 (18%) in RPBE. On average rev-vdW-DF2 put the 7 from the gas 0.56 eV (77%) too low, the 5 splittings on the surface 0.29 eV (31%) too low and the 3 recombinations 0.28 eV (22%) too high. In rev-vdW-DF2, 29 differences between them of over 0.2 eV (0.87 on average) were 58% off, and 86% had the right sign. So rev-vdW-DF2 missed our pass mark (0.2 eV and 25%, with differences under 50% off and 85% right in sign). RPBE met it. Trends between faces are barely tested. No measured case had a halogen, a precursor or a large ligand, or was on Mo or a silicide.", "That check is of clean faces. Among spectators only two values were checked, water's binding among O on Ru and CO's barrier to burning among O on Rh (with 0.44 of a layer, against the measured 0.5), and the mean absolute error was 0.18 eV (20% of the mean size) in rev-vdW-DF2, 0.33 (37%) in r²SCAN+rVV10, 0.18 (21%) in optB88-vdW and 0.27 (30%) in RPBE. These are too few for a pass.", "A lower arrangement may exist. A fragment that is no step's reactant has seldom had such a start.", "Of 161 random states and tops on covered faces, a search twice as long from another seed found one lower by over 0.1 eV for 29 (18%), by 1.12 eV at most, and only a higher one for 25. It found one for 1 of the 2 that had none.", "In 14 random cases with no spin in the narrower cells, VASP's r²SCAN+rVV10 gave the saddles' heights over their two ends within 0.008 eV of this program's on average (1.0% of their mean size), and 0.04 eV at worst."], "outcome": "The top is a saddle that was converged on DFT's forces, with a negative curvature along its mode. DFT relaxations from its two sides gave the structures before and after it. Those could stop at 0.05 eV/Å, so either may be a shelf and no true minimum.", "top_above_the_reactants_eV": {"covered": {"rev-vdW-DF2": 2.26, "r²SCAN+rVV10": 2.36, "optB88-vdW": 2.37, "RPBE": 2.4, "range": "0.14 eV, 6% of their mean size (0.11 eV without RPBE)"}, "clean": {"rev-vdW-DF2": 1.4, "r²SCAN+rVV10": 1.47, "optB88-vdW": 1.52, "RPBE": 1.51}}, "top_above_the_products_eV": {"covered": {"rev-vdW-DF2": 1.63, "r²SCAN+rVV10": 1.78, "optB88-vdW": 1.59, "RPBE": 1.56, "range": "0.22 eV, 13% of their mean size (0.19 eV without RPBE)"}, "clean": {"rev-vdW-DF2": 1.88, "r²SCAN+rVV10": 2.05, "optB88-vdW": 1.87, "RPBE": 1.81}}, "reaction_energy_eV": {"covered": {"rev-vdW-DF2": 0.62, "r²SCAN+rVV10": 0.58, "optB88-vdW": 0.78, "RPBE": 0.84, "range": "0.26 eV, 37% of their mean size (0.20 eV without RPBE)", "signs": "agree"}, "clean": {"rev-vdW-DF2": -0.47, "r²SCAN+rVV10": -0.58, "optB88-vdW": -0.36, "RPBE": -0.3}}, "rise_of_the_top_from_the_clean_face_eV": {"rev-vdW-DF2": 1.36, "r²SCAN+rVV10": 1.46, "optB88-vdW": 1.31, "RPBE": 1.34, "range": "0.15 eV, 11% of their mean size (0.15 eV without RPBE)", "signs": "agree"}, "rates": {"about": "By transition-state theory, at kT/h over the highest in free energy of the top and the two sides, with no tunnelling, diffusion or count of equivalent paths. Where two fragments meet, a constant is per site, and is to be multiplied by both coverages. The adsorbate's atoms vibrate harmonically on a rigid slab, with imaginary modes and those under 50 cm⁻¹ raised to that, which understates the entropy of what is loosely bound. They leave out the layer's own vibrations and the entropy of its arrangements.", "°C": [200, 300, 400], "forward": {"rev-vdW-DF2_zero_point_change_to_the_top_eV": -0.05, "rev-vdW-DF2_prefactor_over_the_top_at_300_°C_per_s": "8.1e+11", "log10_rate_constant_per_s": {"rev-vdW-DF2": [-11.6, -7.5, -4.6], "r²SCAN+rVV10": [-12.7, -8.4, -5.4], "optB88-vdW": [-12.8, -8.5, -5.4], "RPBE": [-13.1, -8.7, -5.7], "range": [1.5, 1.2, 1.1], "range_without_RPBE": [1.2, 1.0, 0.8]}}, "backward": {"rev-vdW-DF2_zero_point_change_to_the_top_eV": -0.05, "rev-vdW-DF2_prefactor_over_the_top_at_300_°C_per_s": "1.4e+13", "log10_rate_constant_per_s": {"rev-vdW-DF2": [-3.8, -0.8, 1.4], "r²SCAN+rVV10": [-5.4, -2.1, 0.2], "optB88-vdW": [-3.2, -0.3, 1.7], "RPBE": [-3.0, -0.1, 1.9], "range": [2.4, 2.0, 1.7], "range_without_RPBE": [2.2, 1.8, 1.5]}}}, "in_rev-vdW-DF2": {"apart": {"CN*": "C to 2 Rh; N to 1 Rh", "C*": "C to 3 Rh", "N*": "N to 3 Rh"}, "along_the_path": {"before": {"eV_against_the_top_on_the_structures_mesh": -2.3, "parting_C1–N2_Å": 1.2, "bonded": "C to 2 Rh; N to 1 Rh"}, "top": {"eV_against_the_top_on_the_structures_mesh": 0.0, "parting_C1–N2_Å": 1.9, "bonded": "C to 3 Rh; N to 3 Rh"}, "after": {"eV_against_the_top_on_the_structures_mesh": -0.99, "parting_C1–N2_Å": 2.79, "bonded": "C to 3 Rh; N to 3 Rh"}}, "at_the_top": {"bonds_to_the_slab_Å": {"C1–Rh(s)": [1.87, 2.0, 2.05], "N2–Rh(s)": [1.91, 1.96, 2.33]}, "bader_charge_e": -0.79, "bader_charges_e": {"C1": -0.24, "N2": -0.55}, "work_function_eV": {"the_layer_alone": 6.04, "with_it": 6.18}, "wavenumbers_cm-1": "542i 238 414 457 546 567", "to_the_nearest_spectators_Å": ["N2–N(l) 3.12", "N2–N(l) 3.15", "C1–N(l) 3.48"], "structure_Å": "C1 0.00 0.00 0.99; N2 1.88 0.07 1.17; Rh(s) -0.32 -1.38 -0.24; Rh(s) -1.53 0.97 0.03; Rh(s) 1.08 1.10 -0.29; Rh(s) 2.32 -1.36 -0.02; Rh(s) 3.68 0.92 -0.04; N(l) 2.27 -3.02 0.92; N(l) 5.03 0.08 1.05; N(l) -2.96 1.83 0.96"}}, "run_times": ["a search for a fragment's layers with the learned potential PET-MAD (84 atoms): 974 s on 16 vCPUs (AMD EPYC).", "anneals by molecular dynamics, and relaxations with a learned potential, and not DFT (70 atoms): 98 s on one shared H100.", "relaxations with a learned potential, and not DFT (70 atoms): 1 s on one shared H100.", "rev-vdW-DF2 relaxation of a slab in our DFT code, 5 runs (70 atoms): 39 to 91 s each on 16 vCPUs (AMD EPYC, Intel Xeon).", "rev-vdW-DF2 single point on a slab in our DFT code, with a search for lower electronic states, 3 runs (70 to 72 atoms): 51 to 279 s each on 16 vCPUs (AMD EPYC, Intel Xeon).", "a search for a fragment's poses with the learned potential PET-MAD (66 atoms): 127 s on 16 vCPUs (AMD EPYC).", "a search for a step's saddles with the learned potential PET-MAD, 2 runs (66 to 72 atoms): 476 to 630 s each on 16 vCPUs (AMD EPYC, Intel Xeon).", "a search for a fragment's poses among spectators with the learned potential PET-MAD (72 atoms): 155 s on 16 vCPUs (AMD EPYC).", "rev-vdW-DF2 search for a saddle and its ends in our DFT code, with the learned potential PET-MAD choosing the steps (72 atoms): 754 s on 16 vCPUs (AMD EPYC).", "r²SCAN+rVV10 single point on a slab in our DFT code, with a search for lower electronic states, 2 runs (70 to 72 atoms): 178 to 325 s each on 16 vCPUs (AMD EPYC, Intel Xeon).", "optB88-vdW single point on a slab in our DFT code, with a search for lower electronic states, 2 runs (70 to 72 atoms): 51 to 113 s each on 16 vCPUs (AMD EPYC, Intel Xeon).", "RPBE single point on a slab in our DFT code, with a search for lower electronic states, 2 runs (70 to 72 atoms): 36 to 61 s each on 16 vCPUs (AMD EPYC).", "rev-vdW-DF2 force constants of an adsorbate by finite differences in our DFT code (72 atoms): 419 s on 16 vCPUs (AMD EPYC)."]}